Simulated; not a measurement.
{"title": "Ligand's decomposition on a metal, on bare Rh(111): first OH is adsorbed alone; and in this step it breaks at its O–H bond", "sort": "ligand's decomposition on a metal", "process": "Steps of this sort occur in chemical vapour and atomic layer deposition. These molecules and this surface are one of many combinations that were calculated for comparison, and need not be a working process.", "equation": "OH* → O* + H*", "notation": "A star marks what is bound to the surface.", "surface": "bare Rh(111), carrying the product of H₂O → OH* + H", "molecules": ["H₂O, water"], "series": [{"series": "on several surfaces: first OH is adsorbed alone; and in this step it breaks at its O–H bond", "what_changes": "the surface", "here": "bare Rh(111)"}], "method": {"slab": "The slab was cut from the bulk crystal, with 4 atomic layers. The lowest 2 are held at the bulk's places. The cell has r²SCAN+rVV10's own lattice constants. For this record DFT relaxed all but the 32 held atoms of the slab's 66 (Rh₆₄HO), in a periodic cell of 10.71 by 10.71 Å at 120° (0.99 nm²) that is 22.5 Å high.", "dft": "Plane-wave PAW DFT in our DFT code, with a cutoff of 540 eV (around which the plane waves fade out), a 3×3 mesh of k-points centred on Γ, Gaussian smearing of 0.2 eV and a dipole correction. Structures were converged on r²SCAN+rVV10's own forces, to 0.03 eV/Å unless a doubt says otherwise, by our optimiser, in which a learned potential only chooses the next point. Each energy is then a single point with a search for lower electronic states, magnetic ones included. That search keeps the metal's magnetic order.", "search": "Paths were searched with the potential PET-MAD (PET-MAD-S 1.6, learned from r²SCAN without spin), with D3(BJ) added. From 3 choices of reacting atoms it relaxed 192 poses with the bonds half made, tried to climb from 4 of them to saddles, and drove the bonds from 20 other starts, and found 20 paths, repeats included. A second learned potential made 118 further searches for saddles. 6 of the lowest paths were then tried in DFT. The record gives one that runs downhill from the gas if there is one, and otherwise the lowest, preferring those without side reactions. Each saddle has a negative curvature in DFT, and was followed down on both sides. A lower path, or another reaction altogether, may exist.", "zero_point_terms": "They are harmonic, from the vibrations of 5 atoms at and around the reacting bonds, with all the others held. Each is for r²SCAN+rVV10's own states, and needn't suit a method whose value is between others."}, "known_errors": ["This sort of step hasn't been checked against measurements. Where 17 of our saddles' energies from the gas were set against experiments, mostly for small molecules on silicon and metals, r²SCAN+rVV10 was off by 0.38 eV on average (70% of their mean size), and too low in 16. On the same structures the error was 0.30 eV (55%) in rev-vdW-DF2, 0.28 eV (51%) in RPBE.", "In 97 random steps of this kind, searched with one potential, a second search with twice the tries found a path more than 0.1 eV lower, or one with no barrier, in 16, where barriers averaged 0.9 eV. Three slower ones hadn't ended, and neither search can find a mechanism that wasn't among its routes.", "On our structures, mostly of non-metals, VASP's single points repeated 133 of r²SCAN+rVV10's barriers to 0.008 eV on average (1% of their mean size), and 159 reaction energies to 0.012 eV (1%). A finer k-mesh moved such values by under 0.01 eV on average (under 1%), and by 0.17 eV at most.", "Energies are electronic ones, extrapolated to no smearing, with no zero-point, thermal or entropy terms and no spin–orbit coupling. They hold for this slab and coverage, and the slab's size wasn't varied for this case."], "doubts": ["Some of these results are doubtful; see the notes after them."], "reacting_bonds": {"site_and_mechanism": "with the ligand's H brought to a Rh atom bonded to one O and nine Rh", "bonds_to_break": ["O65–H66"], "pairs_that_the_search_drew_together": ["H66–Rh60"], "bonds_free_to_break_or_stay": ["O65–Rh55", "O65–Rh56", "O65–Rh60"]}, "outcome": "One saddle was found on the path.", "values": [{"quantity": "barrier", "definition": "The energy of the saddle less that of the surface before the step. The path itself starts 0.06 eV above the latter, and no barrier between those two was calculated.", "eV": {"r²SCAN+rVV10": 1.14, "rev-vdW-DF2": 1.03, "RPBE": 1.02}, "agreement": "The slab's 2 methods with dispersion span 0.11 eV, or 10% of r²SCAN+rVV10's value.", "zero_point_term_to_add_eV": {"r²SCAN+rVV10": -0.2}}, {"quantity": "reverse barrier", "definition": "The energy of the saddle less that of the path's end.", "eV": {"r²SCAN+rVV10": 1.34, "rev-vdW-DF2": 1.25, "RPBE": 1.22}, "agreement": "The slab's 2 methods with dispersion span 0.09 eV, or 7% of r²SCAN+rVV10's value.", "zero_point_term_to_add_eV": {"r²SCAN+rVV10": -0.09}}, {"quantity": "reaction energy", "definition": "The energy of the path's end less that of the surface before the step. It's negative where the step releases energy. The product is the minimum in which this path ends, and may not be the lowest.", "eV": {"r²SCAN+rVV10": -0.2, "rev-vdW-DF2": -0.22, "RPBE": -0.2}, "zero_point_term_to_add_eV": {"r²SCAN+rVV10": -0.11}}], "rate_constants": {"about": "log₁₀ of rates in s⁻¹ over one saddle at one site, by harmonic transition-state theory. Each takes its method's energies, and r²SCAN+rVV10's quantum vibrations of the atoms that the zero-point terms cover, with those under 50 cm⁻¹ raised to that. The spread is that of the methods with dispersion. It isn't the whole error, since tunnelling, other paths, anharmonic motion and the other atoms' entropy are left out. None is given where a barrier is too low for the theory, or from a molecule that the method binds by under 3kT. They haven't been checked against measurements, and aren't rates of growth or etching.", "tables": [{"of": "From the surface before the step over the saddle.", "rates": [{"celsius": 100, "log10_per_second": {"r²SCAN+rVV10": 0.2, "rev-vdW-DF2": 1.7, "RPBE": 1.9}, "spread_in_decades": 1.5}, {"celsius": 200, "log10_per_second": {"r²SCAN+rVV10": 3.0, "rev-vdW-DF2": 4.1, "RPBE": 4.3}, "spread_in_decades": 1.1}, {"celsius": 300, "log10_per_second": {"r²SCAN+rVV10": 4.8, "rev-vdW-DF2": 5.7, "RPBE": 5.9}, "spread_in_decades": 0.9}, {"celsius": 400, "log10_per_second": {"r²SCAN+rVV10": 6.1, "rev-vdW-DF2": 6.9, "RPBE": 7.0}, "spread_in_decades": 0.8}]}, {"of": "Backwards from the path's end over the saddle.", "rates": [{"celsius": 100, "log10_per_second": {"r²SCAN+rVV10": -3.8, "rev-vdW-DF2": -2.5, "RPBE": -2.1}, "spread_in_decades": 1.3}, {"celsius": 200, "log10_per_second": {"r²SCAN+rVV10": 0.0, "rev-vdW-DF2": 1.0, "RPBE": 1.3}, "spread_in_decades": 1.0}, {"celsius": 300, "log10_per_second": {"r²SCAN+rVV10": 2.4, "rev-vdW-DF2": 3.2, "RPBE": 3.5}, "spread_in_decades": 0.8}, {"celsius": 400, "log10_per_second": {"r²SCAN+rVV10": 4.1, "rev-vdW-DF2": 4.8, "RPBE": 5.0}, "spread_in_decades": 0.7}]}]}, "notes": ["A separate search over sites and conformers found no product of this equation alone that lies more than 0.05 eV below this path's.", "In rev-vdW-DF2 the atoms' moments differ much from r²SCAN+rVV10's in the surface before the step, the saddle and the path's end.", "In RPBE the atoms' moments differ much from r²SCAN+rVV10's in the surface before the step, the saddle and the path's end."], "states": {"about": "All of these are r²SCAN+rVV10's, unless a key names another method. An atom's number is its place in the cell, and a bonded neighbour is any atom within about 1.3 times the sum of the covalent radii, which at a saddle can be a mere contact. Energies count from the surface before the step, with any arriving gas far away. An imaginary wavenumber is from DFT's curvature along a direction that the optimiser's model gave, so its size is a lower limit. Stiff vibrations are the harmonic ones above 1300 cm⁻¹, of the atoms around the reacting bonds alone. Atoms' moments are Hirshfeld's. A d band's centre is taken from 10 eV below the Fermi level to 5 eV above. The dipole is the whole cell's, and is positive where its positive end is on top.", "in_order": [{"state": "the surface before the step", "is": "a minimum", "energy_eV": 0.0, "lengths_Å": {"O65–H66": 0.96, "H66–Rh60": 2.88, "O65–Rh55": 2.14, "O65–Rh56": 2.14, "O65–Rh60": 2.14}, "stiff_vibrations_per_cm": [3776], "bonded_neighbours_Å": {"Rh55": "O65 2.14, 9 Rh at 2.61 to 2.75", "Rh56": "O65 2.14, 9 Rh at 2.61 to 2.75", "Rh60": "O65 2.14, 9 Rh at 2.61 to 2.75", "O65": "H66 0.96, Rh55 2.14, Rh60 2.14, Rh56 2.14", "H66": "O65 0.96"}, "bader_charges_e": {"Rh55": 0.13, "Rh56": 0.13, "Rh60": 0.13, "O65": -1.11, "H66": 0.61}, "moments_muB": {"cell": 1.23, "Rh55": -0.24, "Rh56": -0.25, "Rh60": -0.24, "O65": -0.01, "H66": 0.0}, "work_function_eV": 4.77, "d_band_centres_from_the_fermi_level_eV": {"Rh55": -2.05, "Rh56": -2.04, "Rh60": -2.05}, "cell's_moment_by_method_muB": {"r²SCAN+rVV10": 1.2, "rev-vdW-DF2": 0.0, "RPBE": 0.0}, "dipole_e_Å": 0.25}, {"state": "the path's start", "is": "a minimum", "energy_eV": 0.06, "lengths_Å": {"O65–H66": 0.97, "H66–Rh60": 2.63, "O65–Rh55": 2.1, "O65–Rh56": 2.61, "O65–Rh60": 2.1}}, {"state": "the saddle", "is": "a saddle", "energy_eV": 1.14, "lengths_Å": {"O65–H66": 1.34, "H66–Rh60": 2.01, "O65–Rh55": 2.05, "O65–Rh56": 2.22, "O65–Rh60": 2.05}, "imaginary_wavenumber_per_cm": 1442, "bonded_neighbours_Å": {"Rh55": "H66 2.01, O65 2.05, 9 Rh at 2.62 to 2.80", "Rh56": "O65 2.22, 9 Rh at 2.66 to 2.72", "Rh60": "H66 2.01, O65 2.05, 9 Rh at 2.62 to 2.80", "O65": "Rh60 2.05, Rh55 2.05, Rh56 2.22", "H66": "Rh59 1.94, Rh55 2.01, Rh60 2.01"}, "bader_charges_e": {"Rh55": 0.17, "Rh56": 0.13, "Rh60": 0.17, "O65": -0.85, "H66": 0.23}, "moments_muB": {"cell": 1.01, "Rh55": -0.19, "Rh56": -0.31, "Rh60": -0.19, "O65": 0.0, "H66": 0.0}, "work_function_eV": 5.35, "dipole_e_Å": -0.07, "other_bonds_since_the_reactants": "Rh59–H66 formed"}, {"state": "the path's end", "is": "a minimum", "energy_eV": -0.2, "lengths_Å": {"O65–H66": 4.66, "H66–Rh60": 4.2, "O65–Rh55": 1.98, "O65–Rh56": 1.98, "O65–Rh60": 1.98}, "bonded_neighbours_Å": {"Rh55": "O65 1.98, 9 Rh at 2.65 to 2.73", "Rh56": "O65 1.98, 9 Rh at 2.65 to 2.73", "Rh60": "O65 1.98, 9 Rh at 2.65 to 2.73", "O65": "Rh56 1.98, Rh55 1.98, Rh60 1.98", "H66": "Rh59 1.82, Rh58 1.85, Rh63 1.85"}, "bader_charges_e": {"Rh55": 0.2, "Rh56": 0.2, "Rh60": 0.2, "O65": -0.79, "H66": -0.18}, "moments_muB": {"cell": 0.83, "Rh55": -0.19, "Rh56": -0.2, "Rh60": -0.19, "O65": 0.0, "H66": -0.01}, "work_function_eV": 5.37, "dipole_e_Å": -0.07, "other_bonds_since_the_reactants": "Rh58–H66, Rh59–H66 and Rh63–H66 formed"}]}, "structures": {"about": "Positions in Å of the reacting groups and the atoms that hold them, with the vacuum along +z. The slab is periodic in its plane, so two bonded atoms may be printed a cell apart. The minima and saddles are r²SCAN+rVV10's.", "the path's start": "Rh55 5.38 1.54 12.55; Rh56 3.97 3.89 12.49; Rh58 9.38 -0.78 12.50; Rh59 8.08 1.52 12.48; Rh60 6.71 3.85 12.55; Rh63 10.72 1.55 12.50; O65 5.73 2.88 14.13; H66 6.34 2.52 14.78", "the saddle": "Rh55 5.32 1.50 12.52; Rh56 4.02 3.86 12.56; Rh58 9.36 -0.76 12.51; Rh59 8.04 1.55 12.57; Rh60 6.72 3.92 12.52; Rh63 10.69 1.55 12.51; O65 5.54 2.99 13.92; H66 6.69 2.32 13.73", "the path's end": "Rh55 5.35 1.52 12.58; Rh56 4.00 3.88 12.58; Rh58 9.37 -0.81 12.52; Rh59 8.05 1.54 12.52; Rh60 6.72 3.88 12.58; Rh63 10.74 1.57 12.52; O65 5.36 3.09 13.78; H66 9.39 0.77 13.49"}, "notes_on_the_results": {"doubts": ["In r²SCAN+rVV10 this slab is slightly lower with weak magnetic moments, which are probably an artefact of the functional."]}, "run_times": ["search for the lowest product with the learned potential PET-MAD and D3(BJ), 2 runs (66 to 67 atoms): 150 to 258 s each on 16 vCPUs (AMD EPYC, Intel Xeon).", "first guesses at the step's saddles with the learned potential PET-MAD and D3(BJ), 2 runs (66 to 67 atoms): 206 to 250 s each on 16 vCPUs (AMD EPYC, Intel Xeon).", "relaxations with a learned potential, and not DFT, 2 runs (66 atoms): 13 to 21 s each on one shared H100.", "checks of the proposed structures with the learned potential PET-MAD and D3(BJ), 3 runs (66 to 67 atoms): 16 to 45 s each on 8 vCPUs (AMD EPYC, Intel Xeon).", "r²SCAN+rVV10 relaxation in our DFT code, with the learned potential PET-MAD choosing the steps, 10 runs (64 to 66 atoms): 115 to 1,111 s each on 16 vCPUs (AMD EPYC, Intel Xeon).", "r²SCAN+rVV10 single point in our DFT code, with a search for lower electronic states, 13 runs (64 to 66 atoms): 379 to 1,729 s each on 16 vCPUs (AMD EPYC, AMD EPYC 9R45, Intel Xeon).", "r²SCAN+rVV10 relaxation of a molecule in our DFT code, with the learned potential PET-MAD choosing the steps (3 atoms): 12 s on 8 vCPUs (AMD EPYC).", "r²SCAN+rVV10 single point of a molecule in our DFT code, with a search for lower electronic states (3 atoms): 15 s on 8 vCPUs (AMD EPYC).", "search for the step's paths with the learned potential PET-MAD and D3(BJ) (66 atoms): 1,393 s on 16 vCPUs (AMD EPYC).", "searches for saddles and their ends with a learned potential, and not DFT, 3 runs (66 atoms): 3 to 74 s each on one shared H100.", "turning groups about their bonds, with no energies: 1 s on 4 vCPUs (AMD EPYC).", "r²SCAN+rVV10 search for saddles and their ends in our DFT code, with the learned potential PET-MAD choosing the steps (66 atoms): 11,059 s on 16 vCPUs (Intel Xeon).", "rev-vdW-DF2 single point in our DFT code, with a search for lower electronic states (66 atoms): 281 s on 16 vCPUs (Intel Xeon).", "RPBE single point in our DFT code, with a search for lower electronic states (66 atoms): 635 s on 16 vCPUs (Intel Xeon).", "rev-vdW-DF2 single points on 2 structures in our DFT code, with a search for lower electronic states (66 atoms): 1,239 s on 16 vCPUs (Intel Xeon).", "RPBE single points on 2 structures in our DFT code, with a search for lower electronic states (66 atoms): 690 s on 16 vCPUs (Intel Xeon).", "r²SCAN+rVV10 force constants by finite differences in our DFT code, 3 runs (66 atoms): 1,742 to 3,527 s each on 16 vCPUs (AMD EPYC, Intel Xeon, Intel Xeon Platinum 8375C)."]}